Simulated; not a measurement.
{"property": "how strain changes a hop's barrier", "host": "C54 TiSi2", "formula": "TiSi2", "defect": "In on a site of Ti paired with a vacancy of Ti", "symbol": "In_Ti–v_Ti", "method": "Plane-wave PAW DFT, in a supercell of 96 sites with 4×4×4 k-points, Methfessel–Paxton smearing of 0.2 eV and the defect's own symmetry, at 0 K and without vibrations, dispersion or spin–orbit coupling. The starts are the lowest form and the highest saddle of the lowest path for long-range travel that a search with elastic bands had found in r²SCAN, without strain and with an older build. That path keeps the vacancy within 4.9 Å of the guest. PBEsol relaxed the atoms to 0.005 eV/Å without strain, and to 0.01 at each strain of the series. The saddle, to twice those forces, came from a minimum-mode search on 2×2×2 k-points that tested its curvature and order once but not its ends, and was mostly followed by relaxations across that mode and our own Newton steps along it. r²SCAN and RPBE each moved the atoms again, without strain. Each method has its own lattice and elastic constants, and its cutoff's middle is 390 eV in PBEsol, 450 eV in r²SCAN and 390 eV in RPBE. Each relaxed cell was searched for lower electronic states of that symmetry. A strained one starts from the unstrained structure and magnetic order, so another form may come lower under strain. Dipoles come from the stress less the perfect supercell's, averaged over the defect's own symmetry.", "known_error": "This kind missed its check against measurements. The main methods missed five measured migration volumes, all small and four of them in metals, by 93% of their mean size on average, and one in its sign. PBEsol came within 15% on average of ten activation volumes of diffusion in Cu, Ag, Au and Al, but those are mostly the vacancy's formation. Five interstitials' anisotropies at rest in bcc metals came within 4% on average, though four were measured only as one range. No compound or saddle's anisotropy was checked. The k-mesh suits the barrier and the migration volume, in which its error mostly cancels, but is coarse for each state's own relaxation volume and dipole. ", "definitions": "Strain and stress are positive in tension. The conventional cell's a lies along x and its b in the plane of x and y, and tensors are listed as xx, yy, zz, yz, xz and xy. The elastic dipole is minus the formation energy's slope in the strain, with the atoms' chemical potentials fixed. The relaxation volume is that energy's slope in the pressure, where 1 Å³ is 6.24 meV/GPa. It's the crystal's change of volume at a fixed number of sites. An atom's listed neighbours are only its nearest, and may leave out bonds that are over about a tenth longer. So these volumes and the series leave out the new site that a vacancy's atom may take elsewhere, which its formation volume and enthalpy would include. The barrier is the saddle's energy over the lowest form's, which needn't lie beside it, and leaves out the defect's formation. The migration dipole is the saddle's less the mean over the lowest form's orientations, and a positive migration volume means that pressure raises the barrier. Under biaxial strain the crystal is a film on the named plane with a free face, and under uniaxial stress a bar along the named direction with free sides, both by linear elasticity.", "notes": ["In this host the slopes under biaxial strain or uniaxial stress may depend on the k-mesh. In three of eight repeats on a finer k-mesh in non-cubic metals, a single defect's slope under biaxial strain or uniaxial stress moved by 12 to 17%, while its volume held.", "Another form lay within 0.15 eV of the lowest, and could fall below it under strain.", "The series changes the barrier by more than the margin at which the search met another path's top. No such rival was strained, so at the larger strains this needn't be the barrier to travel.", "Without strain, one such path runs only along one line, or any equivalent one, and the search found none as low that spreads further."], "host_crystal": {"space_group": "Fddd", "a_b_c_Å": {"PBEsol": [4.761, 8.179, 8.499], "r²SCAN": [4.779, 8.228, 8.52], "RPBE": [4.836, 8.321, 8.611]}, "volume_per_atom_Å3": {"PBEsol": 13.79, "r²SCAN": 13.96, "RPBE": 14.44}, "bulk_modulus_GPa": {"PBEsol": 151, "r²SCAN": 147, "RPBE": 133}, "elastic_constants_in_PBEsol_GPa": {"C11": 336, "C12": 31, "C13": 87, "C22": 338, "C23": 27, "C33": 428, "C44": 76, "C55": 111, "C66": 124}}, "lowest_form": {"structure_in_PBEsol": {"point_group_within_0.04_Å": "1", "in_words": "One In has 4 Si at 2.69 to 2.72 Å and 6 Si at 2.89 to 2.96 Å, and lies on a site of Ti, which in the perfect crystal has 10 neighbours at a mean 2.66 Å. A site of Ti, which in the perfect crystal has 10 neighbours at a mean 2.66 Å, is empty, with 4 Si at 2.39 to 2.53 Å, 5 Si at 2.72 to 2.79 Å and 1 Si at 2.96 Å from its middle.", "nearest_atoms_Å": ["In 0.58 1.02 1.04", "Si -1.68 -1.66 -3.07", "Si -1.86 -0.52 0.96", "Si 0.51 -0.38 -3.11", "Si 0.53 -1.91 1.04", "Si 1.92 0.22 -1.16", "Si 1.85 1.82 3.30", "Si 1.79 -2.34 -1.07", "Si -0.67 1.93 -1.19", "Si -0.66 0.19 3.32", "Si -2.95 0.35 -1.09", "Si -2.95 -2.37 -1.03", "Si -0.58 -3.77 -1.07", "Si -1.92 2.47 1.12", "Si 3.12 2.47 1.04", "Si 3.14 -0.42 1.13", "Si 0.61 3.97 1.08"]}, "Bader_charges_and_volumes_in_PBEsol": "In +0.22 e and 17.6 Å³; the perfect host's Si -0.54 e and 15.6 Å³; the perfect host's Ti +1.08 e and 10.2 Å³", "elastic_dipole_eV": {"PBEsol": [0.8, 7.7, 10.9, 1.0, -1.4, 0.2], "r²SCAN": [0.8, 9.7, 11.0, 1.0, -1.3, 0.1], "RPBE": [1.5, 8.7, 10.7, 0.7, -1.3, 0.0]}, "relaxation_volume_Å3": {"PBEsol": 6.5, "r²SCAN": 7.6, "RPBE": 8.0}}, "saddle": {"structure_in_PBEsol": {"point_group_within_0.04_Å": "1", "in_words": "One In has 9 Si at 2.65 to 2.96 Å, and lies 0.15 Å from a site of Ti, which in the perfect crystal has 10 neighbours at a mean 2.66 Å. One Si has 2 Si at 2.28 to 2.29 Å, 4 Ti at 2.35 to 2.50 Å and 1 Si at 2.51 Å, and lies 0.94 Å from a site of Si, which in the perfect crystal has 10 neighbours at a mean 2.65 Å. One Ti lies between the sites, with 2 Si at 2.34 to 2.35 Å and 2 Si at 2.54 to 2.62 Å. A site of Ti, which in the perfect crystal has 10 neighbours at a mean 2.66 Å, is empty, with 3 Si at 2.40 to 2.52 Å, 5 Si at 2.71 to 2.84 Å, 1 Si at 3.07 Å and 1 Si at 3.23 Å from its middle. A site of Ti, which in the perfect crystal has 10 neighbours at a mean 2.66 Å, is empty, with 1 Si at 2.12 Å, 2 Si at 2.33 to 2.39 Å, 6 Si at 2.65 to 2.83 Å and 1 Si at 3.59 Å from its middle. The host's other largest moves are Si by 0.45 Å, Si by 0.39 Å and Si by 0.35 Å.", "nearest_atoms_Å": ["In 1.58 1.48 2.81", "Si -0.70 -2.12 -1.80", "Ti -0.65 -0.18 -0.49", "Si 0.23 2.17 0.43", "Si -0.65 -4.32 -1.21", "Si 0.65 -1.86 -3.64", "Si -2.10 1.05 0.89", "Si 0.40 0.78 -3.27", "Si -1.79 2.10 -3.35", "Si -0.85 -0.05 2.73", "Si 1.60 -1.42 2.86", "Ti 1.68 -2.70 -1.38", "Ti -3.09 -2.66 -1.32", "Ti -1.88 -0.65 -3.45", "Si -1.96 -3.43 -3.53", "Si 1.75 0.03 -1.29", "Si -1.96 -2.03 0.84", "Si -3.13 0.10 -1.38", "Si 3.02 0.66 0.74", "Si 2.85 -1.93 0.77"]}, "Bader_charges_and_volumes_in_PBEsol": "In +0.23 e and 17.6 Å³; Si -0.65 e and 15.1 Å³; Ti +1.05 e and 11.8 Å³", "elastic_dipole_eV": {"PBEsol": [8.8, 16.8, 18.4, 2.4, -8.5, 0.2], "r²SCAN": [9.4, 18.8, 19.3, 0.9, -7.9, 0.8], "RPBE": [9.8, 17.3, 18.4, 1.3, -7.7, 0.3]}, "relaxation_volume_Å3": {"PBEsol": 15.3, "r²SCAN": 17.1, "RPBE": 17.9}}, "hop": {"largest_moves_between_its_ends": "Ti by (1.2, -2.1, 2.2) Å", "barrier_eV": {"PBEsol": 4.13, "r²SCAN": 4.08, "RPBE": 3.81}, "migration_dipole_eV": {"PBEsol": [8.0, 9.1, 7.5, 2.4, -8.5, 0.2], "r²SCAN": [8.7, 9.1, 8.2, 0.9, -7.9, 0.8], "RPBE": [8.3, 8.6, 7.7, 1.3, -7.7, 0.3]}, "migration_volume_Å3": {"PBEsol": 8.8, "r²SCAN": 9.6, "RPBE": 9.9}, "slopes_of_the_barrier": {"meV_per_%_of_biaxial_strain": {"(0 0 1)": {"PBEsol": -152, "r²SCAN": -157, "RPBE": -148}}, "meV_per_%_of_strain_under_uniaxial_stress": {"[1 0 0]": {"PBEsol": -59, "r²SCAN": -66, "RPBE": -62}}}, "classical_rates_with_an_assumed_prefactor_of_1e13_per_s": {"at_400_°C": {"log10_of_hops_per_s": {"PBEsol": -17.9, "r²SCAN": -17.6, "RPBE": -15.5}, "factor_at_1_GPa_of_pressure": {"PBEsol": 0.39, "r²SCAN": 0.36, "RPBE": 0.34}, "range_of_the_methods_in_decades": 2.3}}}, "agreement_of_the_methods": "Each of the defect's volumes and slopes has 3 methods. Of the 5 that aren't close to zero, they agree on every sign, and their range is a median 11% of the largest size.", "series_in_PBEsol": {"hydrostatic_pressure": {"volume_change_%": [-1.5, 0.0, 1.5], "pressure_GPa": [2.35, 0.0, -2.19], "lowest_form": {"mean_distance_from_In_to_its_10_nearest_Si_Å": [2.817, 2.837, 2.856], "mean_distance_from_an_empty_site_of_Ti_to_its_neighbours_Å": [2.627, 2.646, 2.664]}, "saddle": {"mean_distance_from_In_to_its_9_nearest_Si_Å": [2.809, 2.828, 2.847], "mean_distance_from_an_empty_site_of_Ti_to_its_neighbours_less_any_that_has_left_its_site_Å": [2.712, 2.728, 2.745]}, "barrier_eV": [4.252, 4.126, 4.002]}, "biaxial_strain_on_(0 0 1)": {"strain_%": [-2.0, -1.0, 0.0, 1.0, 2.0], "stress_GPa": [-7.89, -3.73, 0.0, 3.33, 6.28], "volume_change_per_unit_strain": 1.73, "lowest_form": {"mean_distance_from_In_to_its_10_nearest_Si_Å": [2.788, 2.811, 2.837, 2.863, 2.89], "mean_distance_from_an_empty_site_of_Ti_to_its_neighbours_Å": [2.6, 2.623, 2.646, 2.669, 2.692]}, "saddle": {"mean_distance_from_In_to_its_9_nearest_Si_Å": [2.782, 2.804, 2.828, 2.853, 2.88], "mean_distance_from_an_empty_site_of_Ti_to_its_neighbours_less_any_that_has_left_its_site_Å": [2.688, 2.708, 2.728, 2.749, 2.77]}, "barrier_eV": [4.373, 4.264, 4.126, 3.963, 3.779]}, "uniaxial_stress_along_[1 0 0]": {"strain_%": [-1.0, 0.0, 1.0], "stress_GPa": [-3.27, 0.0, 3.06], "volume_change_per_unit_strain": 0.73, "lowest_form": {"mean_distance_from_In_to_its_10_nearest_Si_Å": [2.826, 2.837, 2.848], "mean_distance_from_an_empty_site_of_Ti_to_its_neighbours_Å": [2.635, 2.646, 2.656]}, "saddle": {"mean_distance_from_In_to_its_9_nearest_Si_Å": [2.82, 2.828, 2.836], "mean_distance_from_an_empty_site_of_Ti_to_its_neighbours_less_any_that_has_left_its_site_Å": [2.718, 2.728, 2.739]}, "barrier_eV": [4.176, 4.126, 4.058]}}, "run_times": ["PBEsol relaxation and search for lower states of the perfect supercell, in the DFT code (96 atoms): 91 s on 32 vCPUs (AMD EPYC).", "PBEsol relaxation and search for lower states, in the DFT code (95 atoms): 220 s on 32 vCPUs (Intel Xeon).", "PBEsol relaxations and searches for lower states under strain of the perfect supercell, in the DFT code, 3 runs (96 atoms): 197 to 378 s each on 32 vCPUs (AMD EPYC).", "PBEsol relaxations and searches for lower states under strain, in the DFT code, 3 runs (95 atoms): 310 to 638 s each on 32 vCPUs (AMD EPYC).", "PBEsol saddle search, in the DFT code (95 atoms): 152 s on 32 vCPUs (Intel Xeon).", "PBEsol saddle search and search for lower states, in the DFT code (95 atoms): 211 s on 32 vCPUs (AMD EPYC).", "PBEsol saddle searches and searches for lower states under strain, in the DFT code, 3 runs (95 atoms): 385 to 786 s each on 32 vCPUs (AMD EPYC, Intel Xeon).", "r²SCAN relaxation and search for lower states of the perfect supercell, in the DFT code (96 atoms): 160 s on 32 vCPUs (AMD EPYC).", "r²SCAN relaxation and search for lower states, in the DFT code (95 atoms): 434 s on 32 vCPUs (Intel Xeon).", "r²SCAN saddle search and search for lower states, in the DFT code (95 atoms): 579 s on 32 vCPUs (Intel Xeon).", "RPBE relaxation and search for lower states of the perfect supercell, in the DFT code (96 atoms): 89 s on 32 vCPUs (AMD EPYC).", "RPBE relaxation and search for lower states, in the DFT code (95 atoms): 348 s on 32 vCPUs (Intel Xeon).", "RPBE saddle search and search for lower states, in the DFT code (95 atoms): 174 s on 32 vCPUs (AMD EPYC)."]}